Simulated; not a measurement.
{"formula": "BAs", "space_group": "F-43m", "property": "point defect", "of": {"defect": "Be on B's site"}, "method": {"name": "HSE06 supercell at one k-point, with the atoms relaxed from where r²SCAN left them after a search in PBEsol, and corrected for its size, with r²SCAN's changes of energy in a larger supercell of 128 atoms", "program": "VASP 6.6.1, with our DFT code for the band gap and the permittivities, and pydefect 0.10.1 for the correction", "known_error": "Only two deep acceptors' levels were checked, which were 0.06 and 0.13 eV deeper than measured; those tests had no larger supercell and no relaxation in the hybrid."}, "notes": ["Charges from +1 to −1 were calculated, in a supercell of 54 atoms whose images lie 10.1 Å apart. There, at one mean-value k-point, away from Γ, VASP relaxed six defect structures with PBEsol, and then, with r²SCAN, the best at each charge that the defect held. A relaxation stops, often at its first step in the second functional, once it is predicted to gain under 4 meV more in the first or 8 meV in the second, and that gain is counted. One that runs out of steps may have up to 50 meV left. The size correction (after Kumagai and Oba) uses a static permittivity of 9.4.", "Only the nearest neighbours are listed, so longer bonds may be left out.", "The remaining notes are on the crystal's structure and ground state.", "The gap in r²SCAN is typically 20 to 30% too narrow, by our tests."], "caution": "Some of these results are doubtful; see the notes after them.", "values": {"host_band_gap_eV": 1.83}, "structure": {"cell": {"a": 4.784}, "sites": [["B", "4a", 0, 0, 0], ["As", "4c", 0.25, 0.25, 0.25]], "relaxed_in": "r²SCAN", "starting_structure": "a measured one from the Crystallography Open Database"}, "ground_state": {"method": "r²SCAN", "program": "our DFT code", "energy_above_hull_meV_per_atom": 19, "magnetic_order": "none"}, "notes_on_the_results": {"notes": ["VASP then relaxed the perfect cell and three of the defect's structures in HSE06, on the same lattice. The perfect cell's atoms hardly moved. The valence-band top is the perfect cell's highest level, moved by r²SCAN's step from its k-point to the true top, and the gap of 1.8 eV is HSE06's by our DFT code.", "A carrier is widely spread in the hybrid. In so small a cell its exchange with itself and the size correction then make its level too deep, so that isn't settled.", "A charge of +1 isn't counted, since its last carriers are probably the band's own, which only so small a cell holds near the defect.", "With r²SCAN, VASP also relaxed the states that are stable or nearly so in a larger supercell, of 128 atoms whose images lie 13.5 Å apart, and corrected them likewise. That changed their energies by −0.14 eV at +1 and −0.05 eV at −1. HSE06 wasn't run in that cell, and its energies at those charges are given the same changes.", "As the Fermi level rises through the gap, the defect's charge seems to go from +1 to −1. (+1/−1) isn't settled, and came out 0.21 eV above the valence-band top and 1.62 eV below the conduction-band bottom. It takes more than one electron at once (negative U), and there the charge 0 lies 0.13 eV higher by a hydrogen-like estimate.", "Counting from the valence-band top, the study from r²SCAN's energies, in the same gap, has (0/−1) shallow, about 0.074 eV from the valence-band top by a hydrogen-like model.", "At a charge of −1, it has 4 As at 2.11 Å, where B had 4 As at 2.07 Å. At a charge of +1, it has 4 As at 2.10 to 2.16 Å, where B had 4 As at 2.07 Å.", "In HSE06 some of the charge is in a band at a charge of 0, so that state is left out.", "The defect's own relaxation in HSE06 gained 0.00 eV at +1 and 0.00 eV at −1. At a charge of +1 a carrier has a wide orbital, which in so small a cell gains up to 0.18 eV too much by exchange with itself, so it may be bound that much less.", "These further numbers aren't settled. A state at a charge of 0 isn't counted, since some of the charge is in a band. If it is counted, then by HSE06's own states, at +1, 0 and −1, (+1/0) lies 0.17 eV above the valence-band top, and (0/−1) lies 0.24 eV above the valence-band top. The energy of so spread a hole depends on the cell. At its one k-point, the perfect crystal's highest filled level lies 0.31 eV below the valence-band top, and the hole gains up to 0.18 eV by exchange with itself."]}, "run_times": {"this_property": ["Our DFT code, r²SCAN single point (2 atoms, 7×7×7 k-mesh): 3 s on 4 vCPUs (AMD EPYC).", "Our DFT code, HSE06 single point with band energies (2 atoms, 8×8×8 k-mesh, bands at 2 k-points): 8 s on 16 vCPUs (AMD EPYC).", "Our DFT code, r²SCAN single point with band energies (2 atoms, 9×9×9 k-mesh, bands at 4 k-points): 4 s on 4 vCPUs (AMD EPYC).", "Our DFT code, r²SCAN DFPT Γ-point phonons, permittivity and Born charges with their ground state (2 atoms, 7×7×7 k-mesh, 7×7×7 k-mesh for the density and further k-points of its own for the field's response): 9 s on 4 vCPUs (AMD EPYC).", "pydefect, finite-size charge corrections, 10 runs: 2 s each on 4 vCPUs (Intel Xeon), summing to 20 s.", "Its runs, timed or not, include those on the perfect crystal, and the semilocal search for the defect's structures."]}}